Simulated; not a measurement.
{"material": "amorphous SiO₂/largely crystalline HfO₂ with an oxide layer of 50% Ag and 50% Mg", "family": "dipole layers between amorphous silica and largely crystalline hafnia", "design": {"dopant": "Mg", "codopant": "Ag", "share": 50}, "added_cations_1e14_per_cm2": {"Ag": 3.63, "Mg": 3.63}, "method": "Learned potentials made this structure. NEP89 quenched the two films, and PET-MAD relaxed them, and then, with every mass set to 25 u, melted the middle of the stack at 5000 K, held it at 3200 K for 4.5 ps, cooled it to 1400 K in 9 ps and then to 100 K, and relaxed it. r²SCAN at 500 eV (PAW, Γ point, dipole correction) then relaxed it for up to 12 steps, towards 0.12 eV/Å. Atoms tagged 0 stayed where the potentials put them, and those tagged 2 moved as one body. The undoped stacks' and crystalline oxides' values were calculated beforehand in the DFT code, with the same PAW files. A threshold shift is the vacuum step of a blank, which is the same stack with a layer of HfO₂, less this stack's.", "check_against_measurements": "This method missed its check: for six elements, differences between mean shifts were 0.32 V off, where 0.25 was allowed and predicting no change gives 0.44. That supports a large change's direction, and not its size. The other quantities are unchecked. No measured shift was compared for Ag.", "limits": "There is no silicon channel, gate metal or fixed charge, and the layer was put at the interface by hand. The potentials have no explicit long-range electrostatics. PET-MAD's energies favour large dipoles more than r²SCAN's do, so it probably exaggerates differences between layers. The slab's free faces can set its gap. The melt's height is fixed by an assumed volume for each oxide, which the added thickness mostly repeats.", "note": "This is one small glass. Its step scatters from glass to glass by 0.6 to 1.2 V, depending on the layer, so only the mean of many is a prediction. A state's shares are as the DFT code divides it among the atoms, and another division would give other shares.", "zero_of_the_shifts": "The blank only adds HfO₂ to HfO₂, which should shift nothing, yet its vacuum step lies 0.26 ± 0.05 V from that of the stack with no layer, for an unknown cause. So the zero of these shifts is unsure by about that much, and those from the blank were mostly more negative than the measured ones.", "threshold_shift_of_all_cells_V": {"mean": -0.776, "standard_error": 0.081, "cells": 123, "mean_from_the_stack_with_no_layer": -0.506}, "r2SCAN": {"vacuum_step_hafnia_less_silica_eV": -0.792, "slab_gap_eV": 2.529, "highest_filled_state_shares": {"Si": 0.03, "O": 0.36, "Hf": 0.0, "Ag": 0.6, "Mg": 0.0}, "lowest_empty_state_shares": {"Si": 0.04, "O": 0.42, "Hf": 0.04, "Ag": 0.49, "Mg": 0.02}, "threshold_shift_V": -0.368, "largest_force_left_eV_per_angstrom": 0.381, "dopants": {"Ag": {"effective_coordination_number": 2.86, "oxygen_bond_angstrom": 2.257, "share_of_its_oxygens_on_Si": 0.91, "share_of_its_oxygens_on_Hf": 0.36}, "Mg": {"effective_coordination_number": 4.01, "oxygen_bond_angstrom": 2.005, "share_of_its_oxygens_on_Si": 0.67, "share_of_its_oxygens_on_Hf": 0.58}}, "Si_O_Si_bridges": 39, "oxygens_on_one_Si": 17, "O_O_bonds": 0}, "structure_from_the_learned_potentials": {"cell_angstrom": [10.5, 10.5, 28.0], "elements": "Si Si O O Si O Si O Si Si O O O O O O Si O O Si O O Si O O O O O Si O O O O Si O O Si Si O O Si O Si Si O O Si Si O O O O O O Si O O O O O O O Si O O Si O Si Si O O Si O O O O O O Hf O Hf O O O Hf O O O O O O O Hf O O Hf O O O Hf O Hf Hf Hf Hf O Hf O Hf Hf O Hf O O O O O Hf O O Hf Hf O O Hf Hf O O O O O O O O O Hf Hf O O O Hf O Hf Hf Ag Ag O Mg O O Mg Ag O Ag Mg O O Mg", "tags": "01010000111000011101111001001111111001100001110001010110001110011110111022211112211121111122122211112122122121122121211221212111121112221121111211111111111111", "positions_angstrom": [[4.026, 0.804, 5.995], [7.807, 6.26, 12.467], [7.85, 9.579, 5.149], [7.072, 7.388, 9.745], [6.425, 9.243, 5.907], [7.815, 1.216, 8.363], [9.622, 6.257, 5.824], [5.628, 2.714, 8.642], [3.713, 8.723, 9.657], [2.924, 4.025, 11.58], [1.882, 5.292, 11.343], [0.784, 2.546, 5.304], [5.471, 4.987, 5.355], [0.204, 5.222, 5.124], [9.85, 6.064, 7.443], [4.744, 7.825, 8.706], [6.944, 2.12, 9.366], [10.336, 9.793, 12.275], [6.724, 6.075, 7.416], [5.972, 6.7, 8.771], [10.201, 4.54, 9.571], [3.665, 3.702, 10.162], [9.091, 4.077, 10.673], [9.876, 7.841, 5.477], [8.093, 5.905, 5.315], [2.408, 9.448, 9.029], [2.8, 4.302, 5.243], [1.184, 4.244, 7.317], [7.666, 8.493, 10.734], [6.463, 1.174, 10.584], [1.559, 6.309, 8.955], [1.945, 1.57, 9.513], [6.3, 6.686, 12.457], [4.689, 4.028, 8.96], [5.442, 5.364, 9.521], [3.598, 0.368, 7.528], [8.024, 10.09, 8.272], [1.786, 6.662, 10.517], [4.48, 9.838, 10.589], [4.524, 2.376, 5.839], [1.084, 0.961, 5.607], [5.212, 10.276, 5.523], [9.383, 9.387, 5.719], [9.967, 0.152, 15.066], [8.278, 5.346, 11.238], [2.081, 2.809, 12.173], [1.238, 4.073, 5.705], [2.177, 0.593, 8.317], [4.113, 4.438, 7.496], [6.291, 3.866, 17.191], [6.049, 7.687, 5.508], [3.206, 7.507, 10.744], [2.629, 0.649, 5.126], [8.405, 9.546, 9.755], [5.698, 4.384, 15.759], [6.734, 9.429, 7.509], [9.28, 9.691, 7.324], [1.032, 0.646, 7.195], [7.938, 3.242, 9.893], [9.633, 3.251, 11.938], [0.58, 7.555, 11.065], [10.432, 10.447, 5.026], [4.257, 4.004, 5.938], [5.94, 3.236, 14.627], [8.774, 7.794, 17.079], [10.307, 8.212, 12.328], [9.984, 1.452, 14.08], [0.467, 5.274, 8.337], [5.665, 0.056, 11.451], [8.664, 7.755, 11.883], [0.242, 7.555, 13.723], [6.55, 6.152, 5.822], [5.429, 9.783, 22.162], [7.895, 8.364, 20.82], [2.879, 9.906, 22.276], [4.048, 10.418, 18.152], [0.237, 4.76, 20.262], [9.656, 3.006, 18.127], [0.562, 3.827, 16.71], [10.402, 9.934, 22.319], [9.731, 1.36, 21.966], [0.982, 10.096, 15.424], [0.132, 8.162, 20.232], [1.213, 4.029, 14.83], [9.498, 4.697, 21.833], [0.19, 1.239, 20.217], [0.656, 7.34, 16.247], [7.025, 2.7, 19.237], [5.156, 5.206, 20.095], [7.465, 6.116, 18.861], [2.99, 6.564, 22.203], [7.919, 4.512, 20.649], [5.536, 1.603, 18.214], [0.494, 3.023, 22.112], [8.364, 6.389, 22.294], [6.65, 9.968, 20.593], [4.067, 2.917, 18.823], [6.209, 8.67, 16.034], [1.954, 4.475, 17.836], [0.134, 8.178, 18.029], [5.459, 1.308, 20.357], [3.57, 8.43, 18.435], [4.134, 8.246, 21.714], [1.824, 3.019, 20.587], [7.753, 9.689, 16.872], [2.647, 8.273, 20.3], [1.535, 9.97, 20.669], [8.545, 5.884, 13.823], [4.186, 1.06, 21.966], [2.781, 0.344, 16.564], [9.415, 5.073, 16.496], [9.556, 8.039, 21.871], [0.304, 6.449, 22.175], [5.136, 8.424, 19.951], [2.724, 4.811, 20.359], [1.438, 9.837, 18.468], [5.712, 1.75, 22.974], [3.868, 4.742, 18.308], [5.371, 0.729, 12.855], [8.581, 2.969, 22.675], [6.86, 6.338, 20.776], [10.268, 1.065, 18.137], [7.97, 0.879, 21.245], [9.361, 9.79, 18.398], [4.253, 4.947, 21.868], [9.412, 6.855, 15.442], [9.237, 0.814, 16.423], [4.513, 6.772, 17.749], [1.768, 7.02, 18.589], [3.41, 3.024, 22.037], [3.172, 8.653, 16.459], [6.753, 10.33, 18.601], [6.582, 0.86, 16.277], [5.482, 6.776, 22.15], [2.664, 1.155, 20.445], [1.617, 6.474, 20.605], [4.893, 7.288, 15.825], [6.251, 5.851, 15.389], [5.942, 4.302, 22.654], [3.872, 4.658, 12.734], [5.305, 1.267, 14.866], [4.189, 1.851, 16.44], [7.936, 4.261, 18.409], [6.771, 2.817, 21.735], [8.751, 1.025, 12.038], [0.896, 0.464, 10.921], [8.922, 9.384, 14.957], [4.419, 6.53, 12.514], [3.499, 6.984, 14.279], [3.634, 0.073, 14.754], [1.854, 8.226, 14.951], [2.767, 0.909, 12.958], [6.716, 9.341, 11.697], [8.222, 3.309, 14.103], [0.518, 2.943, 13.296], [1.303, 1.8, 17.068], [4.105, 4.693, 16.093], [2.929, 4.954, 14.492]]}, "structure_after_r2SCAN": {"cell_angstrom": [10.5, 10.5, 28.0], "elements": "Si Si O O Si O Si O Si Si O O O O O O Si O O Si O O Si O O O O O Si O O O O Si O O Si Si O O Si O Si Si O O Si Si O O O O O O Si O O O O O O O Si O O Si O Si Si O O Si O O O O O O Hf O Hf O O O Hf O O O O O O O Hf O O Hf O O O Hf O Hf Hf Hf Hf O Hf O Hf Hf O Hf O O O O O Hf O O Hf Hf O O Hf Hf O O O O O O O O O Hf Hf O O O Hf O Hf Hf Ag Ag O Mg O O Mg Ag O Ag Mg O O Mg", "tags": "01010000111000011101111001001111111001100001110001010110001110011110111022211112211121111122122211112122122121122121211221212111121112221121111211111111111111", "positions_angstrom": [[4.026, 0.804, 5.995], [7.81, 6.305, 12.344], [7.85, 9.579, 5.149], [6.997, 7.45, 9.699], [6.425, 9.243, 5.907], [7.815, 1.216, 8.363], [9.622, 6.257, 5.824], [5.628, 2.714, 8.642], [3.695, 8.726, 9.554], [2.888, 4.048, 11.544], [1.895, 5.364, 11.337], [0.784, 2.546, 5.304], [5.471, 4.987, 5.355], [0.204, 5.222, 5.124], [9.85, 6.064, 7.443], [4.682, 7.788, 8.595], [6.948, 2.128, 9.353], [10.315, 9.816, 12.15], [6.724, 6.075, 7.416], [5.932, 6.7, 8.74], [10.245, 4.511, 9.578], [3.625, 3.711, 10.131], [9.054, 4.101, 10.604], [9.876, 7.841, 5.477], [8.093, 5.905, 5.315], [2.368, 9.449, 8.978], [2.8, 4.302, 5.243], [1.184, 4.244, 7.317], [7.604, 8.523, 10.712], [6.474, 1.23, 10.603], [1.575, 6.31, 8.914], [1.972, 1.614, 9.477], [6.304, 6.725, 12.295], [4.683, 4.021, 8.957], [5.423, 5.369, 9.519], [3.598, 0.368, 7.528], [8.024, 10.09, 8.272], [1.78, 6.702, 10.467], [4.532, 9.846, 10.399], [4.524, 2.376, 5.839], [1.084, 0.961, 5.607], [5.212, 10.276, 5.523], [9.383, 9.387, 5.719], [10.025, 0.232, 15.026], [8.282, 5.428, 11.084], [1.972, 2.896, 12.149], [1.238, 4.073, 5.705], [2.177, 0.593, 8.317], [4.113, 4.438, 7.496], [6.183, 4.058, 17.02], [6.049, 7.687, 5.508], [3.195, 7.55, 10.678], [2.629, 0.649, 5.126], [8.384, 9.556, 9.753], [5.574, 4.353, 15.539], [6.734, 9.429, 7.509], [9.28, 9.691, 7.324], [1.032, 0.646, 7.195], [7.923, 3.295, 9.798], [9.456, 3.272, 11.936], [0.54, 7.57, 10.965], [10.432, 10.447, 5.026], [4.257, 4.004, 5.938], [5.854, 3.12, 14.492], [9.002, 7.783, 16.476], [10.284, 8.246, 12.227], [10.536, 1.418, 14.07], [0.467, 5.274, 8.337], [5.618, 0.081, 11.36], [8.638, 7.794, 11.832], [0.212, 7.567, 13.612], [6.55, 6.152, 5.822], [5.567, 9.709, 21.953], [8.033, 8.29, 20.611], [3.018, 9.833, 22.066], [4.139, 10.274, 18.02], [0.382, 4.708, 20.073], [9.806, 2.911, 18.134], [0.637, 3.676, 16.681], [10.541, 9.861, 22.109], [9.869, 1.286, 21.756], [0.784, 9.796, 15.674], [0.253, 8.103, 19.986], [0.979, 4.307, 14.753], [9.636, 4.624, 21.624], [0.329, 1.126, 20.039], [0.908, 6.956, 16.046], [7.13, 2.589, 18.848], [5.313, 5.094, 19.884], [7.638, 6.098, 18.654], [3.129, 6.49, 21.994], [8.057, 4.438, 20.44], [5.615, 1.464, 18.03], [0.633, 2.949, 21.903], [8.502, 6.316, 22.084], [6.789, 9.894, 20.383], [4.162, 2.804, 18.666], [6.223, 8.684, 15.741], [2.052, 4.297, 17.762], [0.345, 8.172, 17.646], [5.597, 1.234, 20.148], [3.744, 8.263, 18.268], [4.272, 8.172, 21.505], [1.962, 2.945, 20.377], [7.809, 9.657, 16.573], [2.785, 8.2, 20.09], [1.674, 9.896, 20.46], [8.537, 5.813, 13.667], [4.324, 0.986, 21.757], [2.787, 0.221, 16.538], [9.352, 4.831, 16.521], [9.694, 7.965, 21.661], [0.442, 6.376, 21.965], [5.298, 8.29, 19.761], [2.863, 4.738, 20.15], [1.52, 9.838, 18.29], [5.85, 1.676, 22.765], [4.034, 4.614, 18.118], [5.176, 0.716, 12.738], [8.72, 2.896, 22.465], [6.998, 6.264, 20.567], [10.316, 0.946, 18.007], [8.108, 0.806, 21.036], [9.426, 9.634, 18.084], [4.392, 4.873, 21.659], [9.68, 6.402, 15.268], [9.236, 0.938, 16.315], [4.671, 6.677, 17.473], [1.929, 6.984, 18.368], [3.548, 2.95, 21.828], [3.198, 8.562, 16.331], [6.858, 10.213, 18.377], [6.577, 0.815, 16.103], [5.621, 6.702, 21.941], [2.802, 1.082, 20.236], [1.756, 6.4, 20.396], [4.898, 7.315, 15.569], [6.048, 5.778, 14.965], [6.08, 4.229, 22.445], [3.87, 4.639, 12.686], [5.221, 1.146, 14.747], [4.168, 1.732, 16.324], [8.023, 4.228, 18.168], [6.91, 2.743, 21.526], [8.538, 0.746, 12.597], [0.817, 0.584, 10.862], [8.739, 9.827, 14.57], [4.429, 6.498, 12.392], [3.456, 7.026, 14.074], [3.485, -0.038, 14.652], [1.878, 8.172, 14.791], [2.539, 0.999, 13.044], [6.683, 9.391, 11.69], [7.656, 3.307, 13.291], [0.4, 3.117, 13.25], [1.337, 1.71, 16.901], [3.982, 4.557, 15.883], [2.791, 5.066, 14.383]]}, "run_times": ["melt and quench of 2 cells with the learned potential PET-MAD, 64 runs (158 atoms): 2,712 to 5,168 s each on 4 vCPUs (AMD EPYC, Intel Xeon).", "r²SCAN relaxation, 124 runs (158 atoms): 103 to 993 s each on 16 vCPUs (AMD EPYC, Intel Xeon).", "HSE06 single point, 3 runs (158 atoms): 887 to 1,082 s each on 16 vCPUs (Intel Xeon)."]}